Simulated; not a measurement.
{"material": "amorphous Si₈₉Y₁₁ oxide", "family": "silicate glasses and oxynitrides", "design": {"base": "Si", "second": "Y", "second_percent": 11, "third": null, "third_percent": 0, "fourth": null, "fourth_percent": 0, "nitrogen": 0}, "nominal_atomic_percent": {"O": 66.04, "Si": 30.22, "Y": 3.74}, "method": "One cell of this glass, which learned potentials quenched from the melt and DFT then relaxed. One cell's values scatter about the glass's. Springs kept the hot anions from pairing. So fast a quench leaves more disorder than a real glass has, and the composition may really crystallise or unmix. VASP then calculated the cells in r²SCAN+rVV10 at one k-point, without spin. A cell counts as relaxed if no force is over 0.15 eV/Å. A learned potential proposes how the ions follow a strain or a field, and directions in which it slides are pinned. That can leave one cell's modulus a fifth too high. The moduli are Voigt's averages, an upper bound. Neighbours are counted within 1.32 times the cation's usual distance to its three nearest anions, and their means are over the cations. The mean bond length averages each kind of bond's median. The formation energy is from the elements' crystals and molecules, whose runs had their own cutoff and k-meshes, with no correction. The electrons' responses are plain r²SCAN's. The spectrum is of independent electrons on a finer mesh, with the empty bands raised by HSE06's shift. Tauc's line is fitted where α is 30,000 to 200,000 per cm, and no gap is given where it ends well below the cells' lowest transitions. The index is at 633 nm, from ε∞ in a finite field, with that spectrum's dispersion.", "check_against_measurements": {"summary": "Against measurements on dense films and bulk glasses of oxides and oxynitrides, this method's mean error, and its root-mean-square error in a change, were: density 1% low and 5% (45 cases); Young's modulus 18% low and 21% (29 cases); index 1% high and 3% (34 cases); dielectric constant κ 3% low and 37% (76 cases); Tauc gap 13% low and 23% (31 cases, and 1 with no value). Over amorphous materials of all sorts, they were 1% high and 2% for 50 bond lengths, and 1% high and 13% for 53 coordination numbers. No formation energy or thermal conductivity was compared.", "properties": {"density": {"bar": "met", "least_change_taken_as_resolved": "12%"}, "Young's modulus": {"bar": "missed, with an error in a change of 21% (23% among films), against a bar of 11% and 64% for predicting no change", "least_change_taken_as_resolved": "26%"}, "refractive index": {"bar": "missed, with an error in a change of 4.1% among films, against a bar of 3.5% and 19% for predicting no change", "least_change_taken_as_resolved": "7%"}, "dielectric constant κ": {"bar": "missed, with an error in a change of 37% (45% among films), against a bar of 15% and 90% for predicting no change", "least_change_taken_as_resolved": "57%"}, "Tauc gap": {"bar": "missed, with an error in a change of 23%, against a bar of 9% and 39% for predicting no change", "least_change_taken_as_resolved": "26%"}, "mean bond length": {"bar": "missed, with an error in a change of 2.7% among films, against a bar of 2% and 22% for predicting no change", "least_change_taken_as_resolved": "4%"}, "mean coordination number": {"bar": "missed, with an error in a change of 13% (15% among films), against a bar of 10% and 69% for predicting no change", "least_change_taken_as_resolved": "17%"}}}, "atoms_in_the_cell": {"O": 68, "Si": 31, "Y": 4}, "density_g_per_cm3": 2.417, "youngs_modulus_gpa": 57.356, "mean_coordination": 4.171, "mean_bond_length_angstrom": 1.719, "formation_energy_ev_per_atom": -3.038, "static_dielectric_constant": 4.61, "refractive_index": 1.496, "tauc_gap_ev": 6.237, "bulk_modulus_gpa": 29.633, "shear_modulus_gpa": 24.357, "electronic_dielectric_constant": 2.209, "hse06_gap_between_levels_at_gamma_ev": 5.58, "failures": [], "structure_from_the_learned_potential": {"cubic_cell_side_angstrom": 11.716, "positions_angstrom": {"O": [[9.983, 10.037, 5.68], [1.205, 10.292, 9.844], [9.479, 8.063, 7.477], [8.104, 0.609, 10.143], [10.057, 4.967, 4.854], [7.555, 9.982, 11.31], [9.77, 1.515, 8.611], [7.22, 4.713, 10.384], [2.091, 6.823, 1.349], [5.592, 11.624, 10.769], [2.9, 6.695, 3.862], [3.811, 8.683, 2.352], [5.018, 0.837, 2.13], [1.676, 4.439, 3.37], [7.612, 6.18, 2.014], [1.184, 4.851, 8.469], [7.367, 0.489, 0.851], [2.567, 6.43, 10.563], [3.863, 3.372, 2.053], [10.015, 6.273, 9.36], [1.56, 4.391, 0.335], [8.92, 8.024, 0.731], [1.634, 2.028, 2.2], [10.185, 6.481, 2.601], [2.038, 5.148, 5.905], [10.761, 8.723, 9.711], [4.229, 7.951, 9.181], [10.488, 11.251, 10.312], [3.413, 5.952, 7.977], [6.424, 3.055, 1.728], [5.872, 2.911, 4.194], [8.41, 3.381, 3.695], [7.563, 4.822, 5.714], [0.096, 6.447, 11.339], [0.841, 10.595, 5.764], [11.131, 10.534, 7.924], [4.928, 4.563, 5.863], [10.294, 1.837, 11.345], [0.361, 6.514, 4.412], [4.648, 2.198, 11.563], [3.318, 11.152, 5.324], [7.349, 1.014, 3.295], [11.41, 3.11, 7.555], [9.181, 2.839, 6.241], [5.403, 9.05, 4.485], [6.003, 6.924, 5.638], [5.68, 3.482, 8.537], [4.903, 2.018, 6.437], [4.93, 5.552, 10.087], [3.121, 3.369, 7.645], [5.429, 9.11, 7.192], [6.226, 10.332, 2.445], [8.188, 8.013, 9.808], [9.668, 7.565, 4.901], [2.806, 9.234, 7.078], [10.761, 0.807, 6.251], [4.73, 6.373, 1.925], [3.874, 10.374, 9.099], [2.133, 11.687, 7.801], [6.429, 7.666, 0.145], [9.497, 5.499, 0.214], [4.424, 1.39, 8.955], [7.644, 8.964, 5.817], [11.076, 4.131, 10.185], [1.126, 2.377, 9.742], [6.458, 5.771, 7.885], [2.892, 0.38, 10.632], [3.276, 2.754, 4.449]], "Si": [[2.412, 4.814, 7.431], [6.089, 8.535, 5.837], [4.415, 0.969, 10.498], [4.509, 2.581, 7.904], [2.469, 11.165, 9.324], [4.664, 3.065, 5.22], [2.507, 3.089, 2.997], [1.585, 5.951, 0.062], [6.218, 5.476, 6.301], [6.184, 4.857, 9.202], [1.749, 5.683, 4.407], [8.823, 3.988, 5.168], [7.766, 8.4, 11.315], [4.919, 2.35, 1.437], [9.61, 7.795, 9.057], [10.594, 5.587, 10.703], [9.096, 6.53, 1.418], [4.087, 9.128, 8.098], [3.715, 6.474, 9.475], [0.357, 3.543, 8.984], [10.265, 2.047, 7.177], [3.323, 7.116, 2.337], [2.304, 10.705, 6.474], [7.092, 2.619, 3.229], [9.707, 0.969, 10.156], [11.109, 10.953, 6.388], [9.212, 8.655, 5.998], [10.493, 6.379, 4.189], [6.579, 0.136, 2.179], [11.342, 10.204, 9.469], [7.161, 11.513, 11.122]], "Y": [[0.623, 2.481, 0.124], [6.211, 5.398, 0.456], [6.125, 8.055, 2.408], [4.134, 10.501, 3.528]]}}, "structure_relaxed_by_dft": {"cubic_cell_side_angstrom": 11.671, "positions_angstrom": {"O": [[9.96, 9.986, 5.624], [1.178, 10.295, 9.815], [9.459, 8.01, 7.42], [8.022, 0.649, 10.085], [10.055, 4.946, 4.823], [7.554, 9.962, 11.27], [9.724, 1.523, 8.568], [7.241, 4.716, 10.326], [2.069, 6.734, 1.37], [5.544, 11.569, 10.802], [2.934, 6.6, 3.866], [3.785, 8.609, 2.355], [4.994, 0.852, 2.114], [1.624, 4.395, 3.379], [7.609, 6.204, 2.052], [1.193, 4.799, 8.488], [7.367, 0.503, 0.864], [2.553, 6.358, 10.544], [3.842, 3.386, 2.06], [9.96, 6.228, 9.323], [1.544, 4.307, 0.331], [8.936, 7.993, 0.69], [1.651, 1.978, 2.196], [10.21, 6.452, 2.566], [2.01, 5.102, 5.912], [10.731, 8.675, 9.658], [4.169, 7.938, 9.181], [10.381, 11.196, 10.255], [3.415, 5.911, 7.965], [6.414, 3.058, 1.707], [5.853, 2.939, 4.156], [8.404, 3.377, 3.656], [7.54, 4.844, 5.647], [0.073, 6.366, 11.309], [0.85, 10.575, 5.72], [11.085, 10.506, 7.876], [4.906, 4.562, 5.847], [10.224, 1.819, 11.321], [0.385, 6.525, 4.416], [4.639, 2.235, 11.512], [3.331, 11.128, 5.297], [7.306, 1.008, 3.309], [11.376, 3.096, 7.5], [9.121, 2.847, 6.217], [5.378, 9.072, 4.468], [5.963, 6.929, 5.578], [5.671, 3.485, 8.508], [4.928, 2.01, 6.406], [4.945, 5.548, 10.061], [3.118, 3.324, 7.627], [5.397, 9.074, 7.189], [6.184, 10.286, 2.402], [8.15, 8.0, 9.742], [9.597, 7.53, 4.839], [2.773, 9.22, 7.069], [10.704, 0.812, 6.197], [4.734, 6.317, 1.902], [3.845, 10.368, 9.081], [2.125, 0.014, 7.763], [6.43, 7.638, 0.151], [9.423, 5.45, 0.223], [4.452, 1.367, 8.928], [7.61, 8.954, 5.806], [10.987, 4.07, 10.13], [1.077, 2.296, 9.705], [6.446, 5.777, 7.837], [2.869, 0.418, 10.613], [3.263, 2.742, 4.445]], "Si": [[2.408, 4.772, 7.431], [6.053, 8.537, 5.817], [4.4, 0.981, 10.477], [4.521, 2.558, 7.875], [2.441, 11.17, 9.295], [4.656, 3.064, 5.199], [2.489, 3.067, 2.997], [1.564, 5.873, 0.074], [6.195, 5.487, 6.251], [6.188, 4.86, 9.156], [1.743, 5.64, 4.414], [8.8, 3.993, 5.13], [7.755, 8.381, 11.261], [4.896, 2.369, 1.435], [9.574, 7.752, 9.002], [10.518, 5.521, 10.663], [9.086, 6.518, 1.418], [4.053, 9.11, 8.091], [3.703, 6.442, 9.464], [0.338, 3.491, 8.954], [10.213, 2.046, 7.13], [3.319, 7.036, 2.334], [2.306, 10.693, 6.441], [7.077, 2.619, 3.208], [9.634, 0.979, 10.11], [11.068, 10.917, 6.337], [9.173, 8.618, 5.952], [10.479, 6.363, 4.163], [6.552, 0.136, 2.176], [11.276, 10.172, 9.423], [7.13, 11.484, 11.092]], "Y": [[0.611, 2.393, 0.151], [6.25, 5.373, 0.458], [6.094, 8.02, 2.422], [4.077, 10.459, 3.478]]}}, "run_times": ["melt and quench on the learned potential PET-MAD-S 1.6 (with VASP's single points, to correct its pressure), 6 runs (98 to 103 atoms): 5,059 to 6,545 s each on 4 vCPUs (AMD EPYC).", "r²SCAN+rVV10 relaxation in VASP, 6 runs (98 to 103 atoms): 278 to 855 s each on 16 vCPUs (AMD EPYC, Intel Xeon).", "r²SCAN response to a field in VASP, 4 runs (100 to 103 atoms): 1,241 to 1,868 s each on 16 vCPUs (AMD EPYC, Intel Xeon).", "r²SCAN+rVV10 force constants in VASP, 4 runs (100 to 103 atoms): 629 to 836 s each on 16 vCPUs (AMD EPYC, Intel Xeon).", "r²SCAN+rVV10 elastic constants in VASP, 5 runs (98 to 103 atoms): 740 to 3,076 s each on 16 vCPUs (AMD EPYC, Intel Xeon).", "HSE06 levels in VASP, 4 runs (100 to 103 atoms): 157 to 246 s each on 16 vCPUs (AMD EPYC, Intel Xeon).", "r²SCAN optical spectrum in VASP, 4 runs (100 to 103 atoms): 540 to 932 s each on 16 vCPUs (AMD EPYC).", "r²SCAN response to a field in VASP (again, by damped steps, as the Born charges had missed their sum rule) (100 atoms): 1,736 s on 16 vCPUs (Intel Xeon).", "r²SCAN+rVV10 elastic constants in VASP, with no result: 735 s on 16 vCPUs (Intel Xeon)."]}